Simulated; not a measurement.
{"formula": "Cu3Ge", "space_group": "Pm-3m", "property": "optical response and colour of a metal", "method": {"name": "r²SCAN", "program": "dft", "known_error": "In our tests on 21 metals, its reflectance near 633 nm missed the measured one by 4 percentage points in the median, but by 19 to 28 in copper, TiN and AuAl₂, and in an earlier test by 38 in VN."}, "notes": ["The spectrum is that of independent particles, without local fields or spin–orbit coupling. The free electrons' damping isn't calculated, but taken as 0.1 eV. The transitions between bands are smeared by 0.1 eV, and their lifetimes, which would smooth peaks and dips, are left out.", "A reflectance is a flat surface's at normal incidence, and the colour is that of its mirror reflection in daylight. They and ε are means over polarisations. The film is free-standing and has that mean ε, and the sunlight is AM1.5G. The sphere is far smaller than the wavelength, and a value for a range is a mean over photon energy. The dip is the lowest clear local minimum from 390 to 750 nm, and its place is only rough.", "r²SCAN puts the filled d bands of Cu too high, so any transitions from them begin too low, in a true metal by some tenths of an eV.", "The lowest plasmon is taken as the first energy at which ε₁ rises through zero with an ε₂ under 2, or under 5 if that zero is sharp. The strongest peak of energy loss can lie far higher. Over 8 eV ε₁ often grazes zero, so the plasmon can be many eV wide, and another zero could have counted. Its energy hasn't been tested against measurement."], "values": {"unscreened_plasma_energy_of_free_electrons_eV": 8.47, "lowest_plasmon_eV": 17.01, "interband_onset_eV": null, "reflectance_percent": {"450 nm": 41, "550 nm": 75, "633 nm": 89, "650 nm": 89}, "permittivity_at_633_nm": {"ε1": -18, "ε2": 5.0}, "dip_in_reflectance": {"wavelength_nm": 420, "reflectance_percent": 37}, "interband_ε2": {"0.5 eV": 23, "0.75 eV": 18, "1 eV": 35, "1.25 eV": 31, "1.5 eV": 14, "2 eV": 3.7, "3 eV": 8.3, "5 eV": 7.3}, "plasmonic_quality_−ε1/ε2_at_633_nm": 3.5, "colour_CIELAB": {"L*": 89, "a*": 3, "b*": 30, "C*": 30}, "sunlight_absorbed_by_an_opaque_piece_percent": 22, "daylight_through_a_10_nm_film_percent": 50, "absorption_of_a_small_sphere_in_water_um2_per_um3": {"400 to 700 nm": 27, "700 to 1350 nm": 1.6}, "mean_interband_ε2_from_800_to_2500_nm": 25}, "structure": {"cell": {"a": 3.673}, "sites": [["Cu", "3c", 0, 0.5, 0.5], ["Ge", "1a", 0, 0, 0]], "relaxed_in": "r²SCAN", "starting_structure": "a calculated one from the Open Quantum Materials Database"}, "ground_state": {"method": "r²SCAN", "program": "dft", "energy_above_hull_meV_per_atom": 34, "magnetic_order": "none"}, "notes_on_the_results": {"notes": ["The mean ε₁ first rises through zero at 2.90 eV, but with an ε₂ of 7.7 that is too damped to count as a plasmon. The lowest zero that is sharp, or has little loss, is the plasmon at 17.01 eV.", "Up to 8 eV, the mean ε₂ of the transitions between bands has local peaks of 37 at 1.1 eV and 13 at 3.6 eV. It is already over 1 at 0.3 eV, the lowest energy that is looked at, so no onset is given. A clear window, in which it stays under 1 just above the plasmon, is looked for only where the plasmon lies under 5 eV.", "Between 0.5 and 5 eV, a small sphere of it in water absorbs with its most prominent peak at 2.55 eV, where its cross-section for each volume is 44 μm² per μm³ and ε is −3.7 + 6.2i. By 5 eV that cross-section has risen further, to 67. The sphere's plasmon needs ε₁ near −3.5 and a small ε₂.", "The remaining notes are on the crystal's structure and ground state.", "Another structure of this formula, one from the Materials Project in space group Pmmn, lies 19 meV per atom below the crystal."]}, "run_times": {"this_property": ["r²SCAN single point with independent-particle optics (4 atoms, 1,372 k-points, 54 bands, k·p interpolation between the k-points): 23 s on 4 vCPUs (AMD EPYC)."]}}